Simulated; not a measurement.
{"formula": "Na2Ca3B5O8(SO4)2(OH)2Cl", "space_group": "C2/c", "property": "point defect", "of": {"defect": "H vacancy"}, "method": {"name": "HSE06 supercell at one k-point, with the atoms held where r²SCAN left them after a search in PBEsol, and corrected for its size", "program": "VASP 6.6.1, with our DFT code for the band gap and the permittivities, and pydefect 0.10.1 for the correction"}, "notes": ["Charges from +1 to −1 were calculated, in a supercell of 198 atoms whose images lie 10.1 Å apart. There, at one mean-value k-point, away from Γ, VASP relaxed six defect structures with PBEsol, and then, with r²SCAN, the best at each charge that the defect held. A relaxation stops, often at its first step in the second functional, once it is predicted to gain under 4 meV more in the first or 8 meV in the second, and that gain is counted. One that runs out of steps may have up to 50 meV left. The size correction (after Kumagai and Oba) uses a static permittivity of 6.8 to 7.9 by axis.", "Only the nearest neighbours are listed, so longer bonds may be left out.", "The remaining notes are on the crystal's structure and ground state.", "The gap in r²SCAN is typically 20 to 30% too narrow, by our tests."], "caution": "Some of these results are doubtful; see the notes after them.", "values": {"host_band_gap_eV": 7.51, "stable_charges": [1, 0, -1], "transition_levels": [{"charges": "+1/0", "above_valence_band_eV": 2.38, "below_conduction_band_eV": 5.13}, {"charges": "0/-1", "above_valence_band_eV": 2.58, "below_conduction_band_eV": 4.93}]}, "structure": {"cell": {"a": 10.088, "b": 7.825, "c": 18.704, "beta": 92.82}, "sites": [["Na", "8f", 0.157, 0.2775, 0.0764], ["Ca", "4e", 0, 0.3928, 0.25], ["Ca", "8f", 0.0879, 0.2595, 0.5975], ["H", "8f", 0.1523, 0.0551, 0.423], ["B", "4e", 0, 0.8067, 0.25], ["B", "8f", 0.1658, 0.0137, 0.8175], ["B", "8f", 0.2397, 0.2694, 0.7496], ["S", "8f", 0.1376, 0.477, 0.4223], ["Cl", "4a", 0, 0, 0], ["O", "8f", 0.0128, 0.4548, 0.3759], ["O", "8f", 0.0397, 0.1017, 0.8151], ["O", "8f", 0.1105, 0.3114, 0.7297], ["O", "8f", 0.1352, 0.345, 0.9499], ["O", "8f", 0.1383, 0.3542, 0.4809], ["O", "8f", 0.154, 0.1425, 0.2725], ["O", "8f", 0.22, 0.0338, 0.3891], ["O", "8f", 0.2291, 0.3709, 0.2096], ["O", "8f", 0.2471, 0.0446, 0.6223]], "relaxed_in": "r²SCAN", "starting_structure": "a calculated one from the Materials Project"}, "ground_state": {"method": "r²SCAN", "program": "our DFT code", "energy_above_hull_meV_per_atom": 0, "magnetic_order": "none"}, "notes_on_the_results": {"notes": ["VASP then ran HSE06 on three of the defect's structures and on the perfect cell, with the atoms held. Those are the states that were stable in r²SCAN or might become so, and the hybrid hasn't tested any other charge. The valence-band top is the perfect cell's highest level, moved by r²SCAN's step from its k-point to the true top, and the gap of 7.5 eV is HSE06's by our DFT code.", "As the Fermi level rises through the gap, the defect's charge goes from +1 to 0, then −1. (+1/0) lies 2.38 eV above the valence-band top and 5.13 eV below the conduction-band bottom. (0/−1) lies 2.58 eV above the valence-band top and 4.93 eV below the conduction-band bottom.", "Counting from the valence-band top, the study from r²SCAN's energies, in the same gap, has (+1/0) at 2.09 eV; (0/−1) at 2.56 eV.", "At a charge of −1, its nearest O (at first 0.97 Å away) moves about 0.05 Å outwards. At a charge of 0, with one unpaired electron and 85% of the atoms' spin on one O, its nearest O (at first 0.97 Å away) moves about 0.1 Å outwards. At a charge of +1, one Cl atom nearby moves 1.1 Å towards the site, and then has 1 O at 1.67 Å.", "The charge 0 is stable by only 0.10 eV, which is within this method's error, so it may not be stable at all. HSE06 often makes so wide a gap too narrow, by a few tenths of an eV or, in the widest, by over 2 eV, so levels may lie further from one edge or both than is given, and one just inside the true gap may be missed."], "on_the_method": {"known_error": "This sort of defect wasn't checked systematically, but donors' levels deeper than 0.1 eV were 0.3 eV from measured ones on average, and anion vacancies' 0.5 eV."}}, "run_times": {"this_property": ["Our DFT code, r²SCAN single point (66 atoms, 16 k-points): 10 s on 16 vCPUs (AMD EPYC).", "Our DFT code, HSE06 single point with band energies (66 atoms, 9 k-points, bands at 1 k-point): 3.3 min on 16 vCPUs (AMD EPYC).", "Our DFT code, r²SCAN single point with band energies (66 atoms, 30 k-points, bands at 4 k-points): 13 s on 16 vCPUs (AMD EPYC).", "Our DFT code, r²SCAN DFPT Γ-point phonons, permittivity and Born charges with their ground state (66 atoms, 16 k-points, further k-points of its own for the field's response): 4.1 min on 16 vCPUs (AMD EPYC).", "pydefect, finite-size charge corrections, 7 runs: 3 to 4 s each on 4 vCPUs, summing to 25 s.", "Its runs, timed or not, include those on the perfect crystal, and the semilocal search for the defect's structures."]}}